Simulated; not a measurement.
{"what": "The passage of one Zr atom through monolayer h-BN with a single B vacancy.", "series": ["Metals through monolayer h-BN with a single B vacancy (the metal changes)", "Zr through openings in monolayer h-BN (the opening changes)"], "method": "Plane-wave PAW DFT in our DFT code, with a smooth cutoff about 510 eV, Gaussian smearing of 0.01 eV, a dipole correction and a search for lower electronic states at each minimum and top. Structures, and every value that names no other method, are from r²SCAN+rVV10 on Γ alone, at its own lattice constant. The values of HSE06+rVV10, rev-vdW-DF2, RPBE are single points at those structures, and not their own minima or saddles. HSE06's rVV10 has our DFT code's own fitted damping. RPBE has no dispersion. The periodic cell is neutral, with one guest, and the sheet free-standing, with no substrate, metal film or field. Energies are static, with no zero-point or thermal terms, and with collinear spin and no spin–orbit coupling.", "search": "The learned potential PET-MAD-S 1.6 proposed the structures: it dropped the atom on up to ten spots of each face (or of one, where they're alike) and put it at 16 random places in the sheet, all within 2.3 Å of the defect's middle, and relaxed 15 ways through, of which 1 had its minima relaxed in DFT. The minima and tops given here were then relaxed in r²SCAN+rVV10, with every atom free and the cell fixed, the tops by a climbing elastic band. The atom was also dropped into the widest channel in r²SCAN+rVV10 itself. The path is the lowest over all those hops, which may be joined through copies by symmetry. Hops that looked far lower than the highest weren't climbed. No path was tried on which the atom stays behind in place of one of the sheet's, so a lower route may exist.", "lab_check": "The barriers are unchecked, as we found no measured one for a metal's passage through a known opening. Against related measurements, mostly on supported sheets or bulk crystals, r²SCAN+rVV10 missed two of our marks. Taking a top under the free atom's energy plus 0.3 eV as passable, it gave 4 of 5 reported outcomes (3 of them inferred with DFT's help), but not the only one that was blocked, Au at bilayer silica. For K on graphene it gave a binding 46% (0.46 eV) stronger, and a height just over 7% lower, than those on graphite, against marks of 25% and 7%. It met our marks on 6 bond lengths in graphene's holes (1.2% off on average; 4 are EXAFS fits of N-doped carbon powders) and on adatoms' sites and magnetism (5 of 6 right, but not Co's site).", "known_errors": "The search can miss a lower path or minimum. A second one, with other random starts and twice the effort, moved 5 of 58 random cases' barriers by over 0.1 eV: one down by 0.4 eV (53%), and four up by 8 to 14%. Another learned potential led DFT to a barrier over 0.1 eV lower in 2 of 27 (by 4 to 5%), and to such a deeper minimum in 1 of 28 (by 7% of its binding). Cells about twice as large moved 10 barriers by 0.05 eV on average (1.5% of their mean, but 45% of the smallest), and their binding energies by up to 7%, though the cases that depend most on the k-mesh weren't among them. In 4 cases VASP, on the same structures, differed by up to 0.02 eV in the barrier (at most 8%) and up to 0.13 eV in the binding energy (29% of that one).", "definitions": "A minimum counts if the guest has pulled none of the sheet's atoms from its place and lies within 3.1 Å of the defect's axis, or else only where no other was found. A landing is the lowest such one that an atom dropped from that side relaxed into, which can lie within the sheet, or at which the proposed paths stopped at over 0.5 Å from the middle on that side, if the way from there has the same top. A barrier is the path's top over that landing, so it leaves out the energy to get away again afterwards. The binding energy is the free atom's and the empty sheet's, less that of the deepest minimum that counts, which needn't lie on the path. A height is over the sheet's middle plane, as that lies about the atom. The solid metal is hcp Zr.", "empty_sheet": {"cell": "N36B35", "unstrained_lattice_constant_A": 2.499, "faces_are_alike": true, "widest_straight_channel_radius_to_the_nuclei_A": 1.56, "buckling_A": 0.51, "cell_moment_muB": {"r²SCAN+rVV10": 1.0, "HSE06+rVV10": 1.0, "rev-vdW-DF2": 1.0, "RPBE": 1.0}, "highest_filled_and_lowest_empty_level_from_the_upper_vacuum_eV": {"r²SCAN+rVV10": [-6.07, -4.8], "HSE06+rVV10": [-6.62, -4.47]}, "about": "This is the lowest form that was found from starts near the plain cut. One whose atoms have hopped to other sites could be lower.", "largest_move_as_the_opening_relaxed_A": 0.3}, "free_atom_moment_muB": {"r²SCAN+rVV10": 4.0, "HSE06+rVV10": 4.0, "rev-vdW-DF2": 2.0, "RPBE": 2.0}, "outcome": "In r²SCAN+rVV10 the opening holds the atom 10.9 eV more tightly than the perfect sheet does, so getting away costs more than passing.", "energies": {"barrier_from_above_eV": {"r²SCAN+rVV10": 2.15, "HSE06+rVV10": 2.13, "rev-vdW-DF2": 2.1, "RPBE": 2.16}, "binding_energy_eV": {"r²SCAN+rVV10": 11.89, "HSE06+rVV10": 12.41, "rev-vdW-DF2": 12.22, "RPBE": 11.41}, "top_over_the_free_atom_eV": {"r²SCAN+rVV10": -9.74, "HSE06+rVV10": -10.28, "rev-vdW-DF2": -10.12, "RPBE": -9.25}, "deepest_minimum_over_the_solid_metal_eV": {"r²SCAN+rVV10": -5.94}, "top_over_the_solid_metal_eV": {"r²SCAN+rVV10": -3.78}, "deepest_minimum_over_an_adatom_on_the_perfect_sheet_eV": {"r²SCAN+rVV10": -10.88, "HSE06+rVV10": -11.3, "rev-vdW-DF2": -11.13, "RPBE": -10.95}, "top_over_an_adatom_on_the_perfect_sheet_eV": {"r²SCAN+rVV10": -8.73, "HSE06+rVV10": -9.17, "rev-vdW-DF2": -9.03, "RPBE": -8.79}}, "agreement": {"barrier_from_above": "The 4 functionals span 0.06 eV (3% of r²SCAN+rVV10's value), and agree on the sign.", "binding_energy": "The 4 functionals span 1.00 eV (8% of r²SCAN+rVV10's value), and agree on the sign.", "top_over_the_free_atom": "The 4 functionals span 1.03 eV (11% of r²SCAN+rVV10's value), and agree on the sign."}, "rates": {"about": "log₁₀ of the passages a second of an atom at the upper landing, by Arrhenius's law with an assumed, and not calculated, attempt frequency of 10¹³ per second. It leaves out getting away on the far side, and the atom's leaving by easier ways.", "at_100_C": {"r²SCAN+rVV10": -16.0, "HSE06+rVV10": -15.8, "rev-vdW-DF2": -15.4, "RPBE": -16.2, "spread_in_decades": 0.8}, "at_400_C": {"r²SCAN+rVV10": -3.1, "HSE06+rVV10": -2.9, "rev-vdW-DF2": -2.7, "RPBE": -3.2, "spread_in_decades": 0.4}}, "landing_from_above": {"height_A": 1.42, "nearest_neighbours_A": {"N": [1.99, 1.99, 1.99]}, "guest_hirshfeld_moment_muB": 0.92, "guest_bader_charge_e": 1.69, "largest_move_of_a_sheet_atom_A": 1.04, "cell_moment_muB": {"r²SCAN+rVV10": 1.0, "HSE06+rVV10": 1.0, "rev-vdW-DF2": 1.0, "RPBE": 1.0}, "highest_filled_and_lowest_empty_level_from_the_upper_vacuum_eV": {"r²SCAN+rVV10": [-3.33, -2.21], "HSE06+rVV10": [-3.65, -1.87]}}, "top_of_the_path": {"height_A": 0.08, "nearest_neighbours_A": {"N": [1.96, 1.96, 1.98], "B": [2.63, 2.63, 2.64, 2.64, 2.64, 2.64]}, "guest_hirshfeld_moment_muB": 0.77, "guest_bader_charge_e": 1.85, "largest_move_of_a_sheet_atom_A": 1.08, "cell_moment_muB": {"r²SCAN+rVV10": 1.0, "HSE06+rVV10": 1.0, "rev-vdW-DF2": 1.0, "RPBE": 1.0}, "highest_filled_and_lowest_empty_level_from_the_upper_vacuum_eV": {"r²SCAN+rVV10": [-4.0, -2.17], "HSE06+rVV10": [-4.3, -2.13]}, "energy_of_bending_the_sheet_alone_eV": 1.74}, "path": {"about": "From above to below, in r²SCAN+rVV10. Energies count from the landing from above, and the images' include the smearing's entropy.", "steps": [{"minimum_eV": 0.0, "height_A": 1.42, "nearest_neighbours_A": {"N": [1.99, 1.99, 1.99]}}, {"hop": "climbed", "top_eV": 2.15, "images_height_A": [1.42, 1.28, 0.08, -0.95, -1.23, -1.38, -1.42], "images_eV": [0.0, 0.22, 2.15, 0.9, 0.44, 0.11, 0.0], "images_cell_moment_muB": [1.0, 1.0, 1.0, 1.0, 1.0, 1.0, 1.0]}, {"minimum_eV": 0.0, "height_A": -1.42, "nearest_neighbours_A": {"N": [1.99, 1.99, 1.99]}}], "crosses_this_far_from_the_axis_A": 0.0}, "structures": {"about": "Cartesian positions in Å, from r²SCAN+rVV10, of the guest and of 24 of the sheet's atoms about its way.", "cell": [[14.996, 0.0, 0.0], [-7.498, 12.987, 0.0], [0.0, 0.0, 14.0]], "empty": ["N 1.34 -0.78 0.00", "B -1.26 2.16 0.10", "N 0.02 1.59 0.26", "N -1.25 3.62 0.09", "B 1.22 -2.18 0.00", "N 2.50 -2.89 0.01", "B 2.50 0.03 0.00", "N 3.75 -0.72 -0.01", "B 1.28 2.18 0.10", "N 2.52 1.46 0.01", "B 0.00 4.34 0.08", "N 1.26 3.63 0.08", "B 3.74 -2.16 0.00", "B 3.76 2.18 0.00", "N -3.76 -0.73 -0.09", "B -3.75 -2.17 -0.08", "N -2.51 -2.91 -0.08", "B -2.50 0.01 -0.10", "N -1.37 -0.81 -0.26", "B -3.75 2.16 0.00", "N -2.50 1.44 0.00", "B 0.00 -4.35 0.00", "B -1.25 -2.20 -0.10", "N -0.01 -2.91 -0.02"], "landing_from_above": ["Zr 0.00 0.00 1.87", "N 1.44 -0.83 0.77", "B -1.26 2.23 0.39", "N 0.00 1.66 0.77", "N -1.26 3.63 0.05", "B 1.30 -2.21 0.39", "N 2.52 -2.91 0.05", "B 2.56 -0.02 0.39", "N 3.78 -0.72 0.05", "B 1.26 2.23 0.39", "N 2.50 1.44 0.34", "B 0.00 4.34 -0.03", "N 1.26 3.63 0.05", "B 3.76 -2.17 -0.03", "B 3.75 2.16 0.10", "N -3.78 -0.72 0.06", "B -3.76 -2.17 -0.02", "N -2.52 -2.91 0.06", "B -2.56 -0.02 0.40", "N -1.44 -0.83 0.78", "B -3.75 2.16 0.10", "N -2.50 1.44 0.35", "B 0.00 -4.33 0.10", "B -1.30 -2.21 0.40", "N 0.00 -2.89 0.35"], "top_of_the_path": ["Zr -0.01 -0.01 0.34", "N 1.52 -1.01 1.04", "B -1.28 2.29 0.35", "N -0.11 1.82 1.04", "N -1.27 3.68 0.03", "B 1.34 -2.26 0.35", "N 2.55 -2.94 0.03", "B 2.59 -0.09 0.74", "N 3.80 -0.74 0.32", "B 1.22 2.29 0.74", "N 2.46 1.42 0.72", "B 0.00 4.37 0.09", "N 1.26 3.67 0.32", "B 3.78 -2.18 0.09", "B 3.72 2.15 0.42", "N -3.80 -0.73 -0.25", "B -3.77 -2.18 -0.26", "N -2.53 -2.92 -0.25", "B -2.55 -0.03 -0.37", "N -1.43 -0.82 -0.78", "B -3.73 2.15 -0.09", "N -2.45 1.43 -0.03", "B 0.00 -4.31 -0.09", "B -1.30 -2.20 -0.37", "N 0.01 -2.83 -0.03"]}, "run_times": ["relaxation with r²SCAN+rVV10 in our DFT code (2 atoms): 4 s on 8 vCPUs (AMD EPYC).", "starting structures, relaxed by the learned potential PET-MAD-S 1.6 (71 atoms): 75 s on 4 vCPUs (AMD EPYC).", "r²SCAN+rVV10 relaxations in our DFT code, with searches for lower electronic states, 17 runs (71 to 72 atoms): 59 to 225 s each on 16 vCPUs (AMD EPYC).", "a search for resting places and paths, by the learned potential PET-MAD-S 1.6 (72 atoms): 381 s on 8 vCPUs (Intel Xeon).", "r²SCAN+rVV10 climbing elastic band in our DFT code, with a search for lower electronic states at its top (72 atoms): 346 s on 16 vCPUs (AMD EPYC).", "single points in our DFT code, with searches for lower electronic states, by r²SCAN+rVV10, rev-vdW-DF2, RPBE, 4 runs (1 to 72 atoms): 71 to 156 s each on 16 vCPUs (AMD EPYC).", "HSE06+rVV10 single point in our DFT code, started from r²SCAN+rVV10's, with searches for lower electronic states, 4 runs (1 to 72 atoms): 18 to 27 s each on one H200.", "single points in our DFT code, with searches for lower electronic states, by r²SCAN+rVV10 (71 atoms): 39 s on 16 vCPUs (AMD EPYC).", "r²SCAN+rVV10 single points of the free atom in our DFT code, from 2 starts of its spin, with searches for lower electronic states (1 atoms): 140 s on 8 vCPUs (AMD EPYC).", "rev-vdW-DF2 single points of the free atom in our DFT code, from 2 starts of its spin, with searches for lower electronic states (1 atoms): 121 s on 8 vCPUs (AMD EPYC).", "RPBE single points of the free atom in our DFT code, from 2 starts of its spin, with searches for lower electronic states (1 atoms): 100 s on 8 vCPUs (AMD EPYC).", "HSE06+rVV10 single points of the free atom in our DFT code, from 2 starts of its spin, with searches for lower electronic states (1 atoms): 246 s on 8 vCPUs (AMD EPYC).", "r²SCAN+rVV10 relaxation of the solid metal in our DFT code (2 atoms): 12 s on 8 vCPUs (AMD EPYC)."]}